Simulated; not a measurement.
{"formula": "AgGe13Si17P", "space_group": "Pm", "property": "relaxed structure and formation energy", "method": {"name": "r²SCAN", "program": "dft", "known_error": "On alloys and other crystals with few anions or none in our tests, it missed measured formation enthalpies by 0.05 eV per atom and volumes by 1.5% on average. Its competing phases and elements may have used any of our builds. Put on one zero, their energies agreed within 0.13 meV per atom in nine of ten, but about one magnetic run in fifty ended in another state."}, "notes": ["A learned potential took the relaxation's first steps, and DFT finished it. No distortion of lower symmetry was looked for, except any that an order of spins or orbitals brings, so the crystal may be unstable against one.", "The hull is built from a list of measured and predicted phases of these elements, in the same method. Most of those were relaxed by a learned potential and then loosely by DFT, which in a few left the potential's cell as it was.", "In our tests the cohesive energies of 22 transition metals missed by 0.4 eV per atom on average, and a compound carries its elements' errors in proportion.", "The states at the Fermi level are averaged over about 0.1 eV.", "A label such as Ge1 counts that element's sites, in the structure's order.", "Our list of phases has no other structure of this formula, so none was compared."], "values": {"formation_energy_eV_per_atom": 0.051, "energy_above_hull_meV_per_atom": 62, "cohesive_energy_eV_per_atom": 4.2, "band_gap_eV": 0.0, "states_at_fermi_level_per_eV_per_atom": 0.13, "unenhanced_sommerfeld_coefficient_mJ_per_K2_per_mol_of_atoms": 0.32, "density_g_per_cm3": 3.82, "volume_Å3_per_atom": 21.21, "magnetic_order": "none", "dimensions_of_bonding": 3, "is_polar": true, "nearest_neighbours_Å": {"Si–P": 2.2, "Ge–P": 2.32, "Si–Si": 2.34, "Ge–Si": 2.38, "Ag–Si": 2.4}, "neighbours": {"Ag": "2 Si at 2.40 and 2.43 Å and 2 P at 2.42 Å [AgSi₂P₂, with angles of 97, 106, 109 and 119°]", "Ge1, Ge11, Ge12 and Ge13": "3 Si at 2.41 Å and 1 Ge at 2.46 Å", "Ge2": "4 Si (2 at 2.40, 1 at 2.41 and 1 at 2.43 Å) [tetrahedron]", "Ge3, Ge4 and Ge6": "2 Si at 2.40 to 2.42 Å and 2 Ge at 2.44 to 2.46 Å", "Ge5, Ge8, Ge9 and Ge10": "1 Si at 2.40 to 2.41 Å and 3 Ge at 2.44 to 2.46 Å", "Ge7": "1 P at 2.32 Å and 3 Si (2 at 2.38 and 1 at 2.40 Å) [GePSi₃ tetrahedron, angles 104 to 112°]", "Si1, Si7, Si9, Si11, Si12, Si14 and Si17": "3 Si at 2.36 to 2.39 Å and 1 Ge at 2.40 to 2.43 Å", "Si2, Si3, Si5, Si15 and Si16": "1 Si at 2.36 Å and 3 Ge at 2.40 to 2.42 Å", "Si4": "2 Si at 2.36 and 2.37 Å and 2 Ge at 2.41 Å", "Si6": "4 Si (2 at 2.37 and 2 at 2.39 Å) [tetrahedron]", "Si8": "3 Ge (2 at 2.38 and 1 at 2.41 Å) and 1 Ag at 2.40 Å", "Si10": "2 Si at 2.34 Å, 1 Ge at 2.41 Å and 1 Ag at 2.43 Å", "Si13": "1 P at 2.20 Å, 2 Si at 2.34 Å and 1 Ge at 2.41 Å", "P": "1 Si at 2.20 Å, 1 Ge at 2.32 Å and 2 Ag at 2.42 Å [PSiGeAg₂ tetrahedron, angles 101 to 117°]"}, "shortest_distances_of_other_pairs_Å": {"Ag–Ge": 3.66, "Ag–Ag": 3.92}, "lowest_mixture_of_other_formulas": [{"formula": "Si", "share_of_atoms": 0.5}, {"formula": "Ge", "share_of_atoms": 0.406}, {"formula": "SiP", "space_group": "Cmc2_1", "share_of_atoms": 0.062, "formation_energy_eV_per_atom": -0.182, "structure_is_from": "the Materials Project"}, {"formula": "Ag", "share_of_atoms": 0.031}], "energy_above_that_mixture_meV_per_atom": 62}, "structure": {"cell": {"a": 5.601, "b": 3.924, "c": 30.882, "beta": 90.69}, "sites": [["Ag", "1a", -0.018, 0, -0.0035], ["Ge", "1a", 0.016, 0, 0.6246], ["Ge", "1a", 0.0313, 0, 0.8783], ["Ge", "1a", -0.005, 0, 0.1207], ["Ge", "1a", 0.254, 0, 0.436], ["Ge", "1a", 0.2713, 0, 0.69], ["Ge", "1b", 0.4873, 0.5, 0.1857], ["Ge", "1b", 0.5244, 0.5, 0.939], ["Ge", "1b", 0.515, 0.5, 0.4359], ["Ge", "1b", 0.5305, 0.5, 0.6892], ["Ge", "1b", 0.7367, 0.5, 0.1213], ["Ge", "1b", 0.7524, 0.5, 0.2496], ["Ge", "1b", 0.7692, 0.5, 0.5013], ["Ge", "1b", 0.7857, 0.5, 0.7545], ["Si", "1a", 0.0013, 0, 0.372], ["Si", "1a", 0.0189, 0, 0.5007], ["Si", "1a", 0.0347, 0, 0.7544], ["Si", "1a", 0.0027, 0, 0.2487], ["Si", "1a", 0.2394, 0, 0.1859], ["Si", "1a", 0.2549, 0, 0.311], ["Si", "1a", 0.2723, 0, 0.5623], ["Si", "1a", 0.2845, 0, 0.942], ["Si", "1a", 0.2894, 0, 0.8158], ["Si", "1a", 0.2522, 0, 0.0588], ["Si", "1b", 0.513, 0.5, 0.5634], ["Si", "1b", 0.4977, 0.5, 0.3119], ["Si", "1b", 0.4798, 0.5, 0.0583], ["Si", "1b", 0.5295, 0.5, 0.8168], ["Si", "1b", 0.7668, 0.5, 0.6249], ["Si", "1b", 0.7849, 0.5, 0.878], ["Si", "1b", 0.7594, 0.5, 0.3724], ["P", "1b", 0.7342, 0.5, 0.0044]], "relaxed_in": "r²SCAN", "before_relaxation": {"source": "a calculated one from the Open Quantum Materials Database", "space_group": "Pm", "cell": {"a": 5.636, "b": 3.956, "c": 31.315, "beta": 90.17}, "sites": [["Ag", "1a", 0, 0, 0], ["Ge", "1a", 0.0088, 0, 0.6227], ["Ge", "1a", 0.0162, 0, 0.8748], ["Ge", "1a", 0.0243, 0, 0.1232], ["Ge", "1a", 0.2568, 0, 0.4363], ["Ge", "1a", 0.2597, 0, 0.6877], ["Ge", "1b", 0.5091, 0.5, 0.187], ["Ge", "1b", 0.5139, 0.5, 0.9377], ["Ge", "1b", 0.5195, 0.5, 0.4359], ["Ge", "1b", 0.5196, 0.5, 0.6866], ["Ge", "1b", 0.7634, 0.5, 0.1223], ["Ge", "1b", 0.7694, 0.5, 0.2512], ["Ge", "1b", 0.7692, 0.5, 0.5012], ["Ge", "1b", 0.7704, 0.5, 0.7516], ["Si", "1a", 0.0091, 0, 0.3727], ["Si", "1a", 0.0189, 0, 0.5008], ["Si", "1a", 0.019, 0, 0.7514], ["Si", "1a", 0.0203, 0, 0.2507], ["Si", "1a", 0.2605, 0, 0.1885], ["Si", "1a", 0.2678, 0, 0.3125], ["Si", "1a", 0.2704, 0, 0.5614], ["Si", "1a", 0.2703, 0, 0.9383], ["Si", "1a", 0.2719, 0, 0.8119], ["Si", "1a", 0.2814, 0, 0.061], ["Si", "1b", 0.5085, 0.5, 0.5626], ["Si", "1b", 0.5094, 0.5, 0.313], ["Si", "1b", 0.5101, 0.5, 0.0591], ["Si", "1b", 0.5109, 0.5, 0.8135], ["Si", "1b", 0.7604, 0.5, 0.6229], ["Si", "1b", 0.766, 0.5, 0.8744], ["Si", "1b", 0.7683, 0.5, 0.3729], ["P", "1b", 0.7437, 0.5, 0.0008]]}}, "notes_on_the_results": {"notes": ["The formation energy is relative to fcc Ag, diamond Ge, diamond Si and black P (measured enthalpies usually start from red P or else from white P, which lies higher).", "No moments survive from a start with parallel spins. The first, coarse run had moments, which died in the relaxation."]}, "run_times": {"relaxation_and_ground_state": ["The learned potential PET-MAD, first guess at the structure, which DFT may not use (32 atoms): 17 s on 4 vCPUs (AMD EPYC).", "r²SCAN single point, 4 runs (32 atoms): from 17 s (50 k-points, light settings) to 50 s (140 k-points) on 16 vCPUs (AMD EPYC), summing to 2.1 min.", "r²SCAN relaxation, 2 runs (32 atoms, 60 k-points, spin-polarised, 9 steps): 3.4 to 4.6 min each on 16 vCPUs (AMD EPYC).", "r²SCAN single point with band energies (32 atoms, 60 k-points, bands at 123 k-points): 93 s on 16 vCPUs (AMD EPYC).", "Together these used 3.1 vCPU-hours."]}}